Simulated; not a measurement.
{"formula": "C2H2N4O12", "space_group": "P2_1/c", "property": "spin–orbit splittings at the band edges", "method": {"name": "r²SCAN with spin–orbit coupling", "program": "dft", "known_error": "In our tests on 11 semiconductors with no atom heavier than tellurium, r²SCAN's split-off energies were typically 5% under the measured ones (in Carrier and Wei, arXiv:cond-mat/0403409), while its gaps are usually too narrow, and its spin splittings have had only one test against measurement (Sakano et al., arXiv:1205.3005)."}, "notes": ["The bands, and so the gap, were made self-consistent with spin–orbit coupling, with no atom moved.", "The crystal has an inversion, which with time reversal keeps every level twofold, so no band's spins are split.", "Coordinates of k are in the reciprocal axes of the conventional cell.", "The remaining notes are on the crystal's structure and ground state.", "In a crystal of molecules, the gap in r²SCAN+rVV10 was typically 35 to 45% narrower than by G₀W₀ in our tests."], "values": {"r²SCAN_gap_without_the_coupling_eV": 4.48, "r²SCAN_gap_with_the_coupling_eV": 4.48, "valence_top_at": "zone-boundary point k = (0.5, 0, 0)", "conduction_bottom_at": "zone-boundary point k = (0.5, 0, 0)", "valence_spin_splitting_meV": 0, "valence_spin_splitting_coefficient_α_eV_Å": 0, "conduction_spin_splitting_meV": 0, "conduction_spin_splitting_coefficient_α_eV_Å": 0}, "structure": {"cell": {"a": 7.492, "b": 7.23, "c": 8.07, "beta": 97.43}, "sites": [["C", "4e", 0.0949, 0.0273, 0.0402], ["H", "4e", 0.1925, 0.0196, 0.9511], ["N", "4e", 0.2013, 0.1543, 0.5436], ["N", "4e", 0.326, 0.6192, 0.7306], ["O", "4e", 0.0834, 0.2081, 0.1043], ["O", "4e", 0.1325, 0.5957, 0.674], ["O", "4e", 0.1902, 0.0101, 0.6136], ["O", "4e", 0.288, 0.199, 0.4358], ["O", "4e", 0.3503, 0.7197, 0.848], ["O", "4e", 0.4274, 0.5358, 0.6558]], "relaxed_in": "r²SCAN+rVV10", "starting_structure": "a measured one from the Crystallography Open Database"}, "ground_state": {"method": "r²SCAN+rVV10", "program": "dft", "energy_above_hull_meV_per_atom": 375, "magnetic_order": "none"}, "notes_on_the_results": {"notes": ["Without the coupling, neither edge is a threefold level that lies clear of the other bands, so no split-off energy is given.", "The remaining notes are on the crystal's structure and ground state.", "Its volume ends 5% smaller than in the measured structure from which it began. The calculation leaves out thermal and zero-point expansion."]}, "run_times": {"this_property": ["r²SCAN single point (40 atoms, 24 k-points): 25 s on 4 vCPUs (Intel Xeon).", "r²SCAN single point (40 atoms, 90 k-points): 9 s on 16 vCPUs (AMD EPYC).", "r²SCAN single point with band energies, 3 runs (40 atoms, 24 k-points): from 5 s (bands at 16 k-points) to 15 s (bands at 74 k-points) on 16 vCPUs (AMD EPYC), summing to 28 s.", "r²SCAN+SOC single point with band energies (40 atoms, 24 k-points, with a search for the band edges over many further k-points): 17 s on 16 vCPUs (AMD EPYC).", "Together these used 16 vCPU-minutes."]}}